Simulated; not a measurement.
{"formula": "CoGeS", "space_group": "P2_1/c", "property": "surface energy and band edges", "of": {"face": "(1 0 0)", "termination": "S, with Co at 0.29 Å beneath it as cut"}, "method": {"name": "r²SCAN on a slab, with HSE06 for the band edges that are marked so", "program": "dft", "known_error": "In our tests on ten faces, ionisation energies were on average 0.4 eV off in HSE06 and 0.8 in r²SCAN, and up to 1.1 and 1.7 too low (MgO), and seven faces' affinities 0.3 and 0.4 eV off on average, and up to 0.9 and 1.2; the surface energy is untested."}, "notes": ["The slab has no spin, so any moment that Co would take up at the face is left out.", "The band edges given are the crystal's own.", "Broken Ge–S bonds may be left dangling, and a face that rebonds can have a far lower energy and other band edges.", "The surface stress is rough: in our test on one face of a metal, it went from 0.8 to 1.9 N/m with the mesh and the thickness.", "The slab is bare and stoichiometric. A learned potential (PET-OMat) chose its cut and starting positions, from which r²SCAN relaxed it, with its middle held. A reconstruction may have been missed."], "caution": "Some of these results are doubtful; see the notes after them.", "values": {"surface_energy_J_per_m2": 1.13, "ionisation_energy_eV": 5.34, "electron_affinity_eV": 5.12, "ionisation_energy_hse06_eV": 5.37, "electron_affinity_hse06_eV": 4.94, "work_function_eV": 5.08, "gap_at_face_eV": 0.0, "tensile_surface_stress_averaged_over_directions_N_per_m": -1.9, "outer_atoms_move_out_from_slab_middle_A": {"S": -0.24}}, "structure": {"cell": {"a": 5.699, "b": 5.673, "c": 5.723, "beta": 112.07}, "sites": [["Co", "4e", 0.2082, 0.0106, 0.1983], ["Ge", "4e", 0.3555, 0.6344, 0.1257], ["S", "4e", 0.1534, 0.1296, 0.8191]], "relaxed_in": "r²SCAN", "starting_structure": "a calculated one from the Alexandria database", "slab": {"atoms": 36, "thickness_A": 15.8, "surface_cell": {"a": 5.67, "b": 5.72, "gamma": 90.0}}}, "ground_state": {"method": "r²SCAN", "program": "dft", "energy_above_hull_meV_per_atom": 22, "magnetic_order": "none"}, "notes_on_the_results": {"notes": ["Relaxing moves Co atoms by up to 1.0 Å, so the values are of a face that has rearranged, and may no longer end as it was cut.", "The face has states of its own at the Fermi level. Moments or a larger reconstruction could open a gap and lower the energy.", "The band edges in HSE06 rest on its gap for the crystal, of 0.43 eV. If this gap lies between the filled and the empty d levels of Co, HSE06 may overstate it, since in pyrite it sets such levels over 1 eV farther apart than GW does (Zhang and Jiang, 2021, Front. Chem. 9, 747972).", "HSE06 was run on a mesh that is coarse for a slab with no gap, so its band edges are less sure.", "The surface stress isn't converged with thickness: a thinner slab gives -1.2 N/m.", "The cut breaks 12.3 Co–S (2.18 Å) and 6.2 Co–Co (2.60 Å) bonds per nm², besides 12.3 Ge–S (3.06 Å) contacts, for the two new faces together.", "Another cut of this face gives 1.06 J/m².", "The remaining notes are on the crystal's structure and ground state.", "Learned potentials relaxed some other structures of this formula and put them higher, and DFT didn't calculate them, so one may still be lower.", "In r²SCAN, a gap as narrow as this crystal's is often half the real one, or less."]}, "run_times": {"this_property": ["The learned potential PET-OMat, first guess at the structure, which DFT may not use (12 atoms): 8 s on 4 vCPUs (AMD EPYC).", "The learned potential PET-OMat, screening and relaxations of candidate slabs, 3 runs (at most 128 atoms): from 62 s (1 face) to 4.4 min (14 faces) on 16 vCPUs (AMD EPYC), summing to 6.9 min.", "r²SCAN relaxation in a fixed cell (24 atoms, 16 k-points, cell with vacuum, 6 steps): 4 s on one H100 GPU.", "r²SCAN relaxation in a fixed cell, 9 runs (cell with vacuum): from 18 s (36 atoms, 16 k-points, 7 steps) to 57 s (36 atoms, 16 k-points, 5 steps) on 16 vCPUs, summing to 4.8 min.", "r²SCAN relaxation in a fixed cell (24 atoms, 16 k-points, cell with vacuum, 6 steps): 55 s on 4 vCPUs (Intel Xeon).", "r²SCAN single point, 8 runs: from 7 s (24 atoms, 16 k-points, cell with vacuum) to 98 s (36 atoms, 100 k-points, cell with vacuum) on 16 vCPUs, summing to 5.6 min.", "r²SCAN single point, 2 runs: 3 s (12 atoms, 1,200 k-points) and 5 s (24 atoms, 100 k-points, cell with vacuum) on one H100 GPU.", "r²SCAN single point, 6 runs: from 20 s (12 atoms, 175 k-points) to 47 s (24 atoms, 25 k-points, cell with vacuum) on 4 vCPUs (Intel Xeon), summing to 3.5 min.", "HSE06 single point with band energies (12 atoms, 96 k-points, bands at 5 k-points): 76 s on 16 vCPUs (Intel Xeon).", "HSE06 single point (12 atoms, 96 k-points): 74 s on 16 vCPUs (AMD EPYC).", "HSE06 single point with band energies (12 atoms, 96 k-points, bands at 5 k-points): 41 s on 16 vCPUs (AMD EPYC).", "r²SCAN single point with band energies, 2 runs (12 atoms, bands at 1 k-point): 14 s (96 k-points) and 16 s (5×5×5 k-mesh) on 4 vCPUs (Intel Xeon).", "r²SCAN single point with band energies (36 atoms, 25 k-points, bands at 28 k-points, cell with vacuum): 39 s on 16 vCPUs (Intel Xeon).", "HSE06 single point, 4 runs (24 atoms, cell with vacuum): from 28 s (9 k-points) to 2.4 min (16 k-points) on 16 vCPUs, summing to 6.0 min.", "Together these used 7.6 vCPU-hours and 11 s of an H100.", "These runs were for 4 cuts of its faces together."]}}